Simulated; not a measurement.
{"formula": "CaPdAl", "space_group": "Imma", "property": "orbital make-up of the electronic states", "method": {"name": "r²SCAN, with Löwdin's projections of the states", "program": "our DFT code", "known_error": "In our tests on 61 crystals, our DFT code and VASP agreed within 0.05 eV on a centre and 1 point on a share nine times in ten, but another choice of orbitals often changes a share by 10 to 60% of itself, and typically moves a centre by 0.1 eV, or by 0.3 for an early metal's d and 0.7 for a metal's p."}, "notes": ["Our DFT code projects the states on free atoms' orbitals, made orthogonal by Löwdin's method, and our own script averages over energy, so counts and shares are approximate.", "A shell's centre is the mean energy of the middle 80% of its filled states, over all its element's atoms, and its marks are the means around their 10% and 90% points. Its count includes its share of the bonds, so a formally empty shell has one too.", "Energies are from the Fermi level, and states are counted down to −12 eV, or −17 for Al 3p. A shell may have gaps between its marks, so its centre is a mean and needn't be a level. Weight in a distant band can pull a mark far out, and the centre too.", "Densities of states are of both spins, and are converged to about 5%, except beside narrow peaks and in dips. Those at the Fermi level are averaged over about 0.1 eV, so beside a steep edge they take in its tail.", "The rest of the states lies in shells that aren't named, such as most elements' outer s, or in no orbital, as between the atoms. Most metals' empty p shells aren't projected on, so their neighbours' counts and shares take in part of that weight.", "The empty d shell of Ca is projected on for the shares, and not for the counts.", "The d shell of Ca is wide enough to take in part of the neighbours' states, so its weight at the Fermi level can be too high."], "values": {"filled_shells": {"Pd 4d": {"electrons_per_atom": 9.5, "centre_eV": -3.26, "lower_mark_eV": -4.3, "upper_mark_eV": -2.0}, "Al 3p": {"electrons_per_atom": 2.7, "centre_eV": -2.44, "lower_mark_eV": -5.6, "upper_mark_eV": -0.3}}, "states_at_the_fermi_level_per_eV_per_atom": 0.4, "mean_states_per_eV_per_atom_in_ranges_from_the_fermi_level": {"−1.5 to 0 eV": 0.46, "−0.3 to 0 eV": 0.48, "0 to 0.3 eV": 0.36, "0 to 1.5 eV": 0.42}, "shares_at_the_fermi_level_percent": {"Al 3p": 43, "Ca 3d": 27, "Pd 4d": 15, "the rest": 16}, "states_at_the_fermi_level_per_eV_per_atom_of_its_element": {"Ca 3d": 0.32, "Pd 4d": 0.18, "Al 3p": 0.51}}, "structure": {"cell": {"a": 5.452, "b": 5.703, "c": 7.462}, "sites": [["Ca", "4e", 0, 0.25, 0.632], ["Pd", "4a", 0, 0, 0], ["Al", "4c", 0.25, 0.25, 0.25]], "relaxed_in": "r²SCAN", "starting_structure": "a calculated one from the Alexandria database"}, "ground_state": {"method": "r²SCAN", "program": "our DFT code", "energy_above_hull_meV_per_atom": 36, "magnetic_order": "none"}, "notes_on_the_results": {"notes": ["Within 1.5 eV of the Fermi level the density of states, per eV and atom and averaged over about 0.1 eV, is highest (0.61) at +1.45 eV. Within 1.5 eV of the Fermi level it is lowest (0.35) at +0.20 eV.", "The remaining notes are on the crystal's structure and ground state.", "The crystal lies 36 meV per atom above another structure of this formula, one from the Materials Project in space group Pbcm."]}, "run_times": {"this_property": ["Our DFT code, r²SCAN single point with density of states, 2 runs (6 atoms, 9×9×9 k-mesh, 17×17×17 k-mesh for the density of states): 27 s each on 16 vCPUs (Intel Xeon).", "Of these, the runs added for the analysis of the shells (methods run: r²SCAN) used 7.2 vCPU-minutes.", "Of these, the runs added for the analysis of the Fermi level (methods run: r²SCAN) used 7.2 vCPU-minutes.", "A calculation may also rest on runs that weren't added for it."]}}